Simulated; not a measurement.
{"formula": "Y4RuSe2", "space_group": "Cmcm", "property": "plasma frequency and Fermi velocity", "method": {"name": "r²SCAN+rVV10", "program": "The DFT code and BoltzTraP2 26.3.1", "known_error": "In our tests on 28 metals, its plasma frequencies missed the measured ones by 13% in the median and were mostly too high, most of all in the magnets Fe and FeSn, at 1.7 and 2.6 times the measured."}, "notes": ["BoltzTraP2 interpolated the bands from 795 irreducible k-points. The sums over the Fermi surface are at 300 K, without spin–orbit coupling. The plasma frequency is Drude's, unscreened. All electrons are taken to have one mean free path λ, which isn't calculated. Correlations that make electrons heavier are left out."], "values": {"plasma_frequency_eV": 1.74, "rms_fermi_velocity_1e5_m_per_s": 2.22, "resistivity_times_mean_free_path_1e-16_ohm_m2": 40.6, "lowest_plasma_frequency_eV": 1.24, "highest_plasma_frequency_eV": 2.39, "resistivity_times_mean_free_path_along_best_axis_1e-16_ohm_m2": 22.8, "resistivity_times_mean_free_path_along_worst_axis_1e-16_ohm_m2": 66.7}, "structure": {"cell": {"a": 3.847, "b": 13.059, "c": 14.05}, "sites": [["Y", "4a", 0, 0, 0], ["Y", "4c", 0, 0.4512, 0.25], ["Y", "8f", 0, 0.2949, 0.6318], ["Ru", "4c", 0, 0.1007, 0.25], ["Se", "8f", 0, 0.3584, 0.0638]], "relaxed_in": "r²SCAN+rVV10", "starting_structure": "a calculated one from the Alexandria database"}, "ground_state": {"method": "r²SCAN+rVV10", "program": "dft", "energy_above_hull_meV_per_atom": 75, "magnetic_order": "none"}, "notes_on_the_results": {"notes": ["The plasma frequency is 2.39 eV along a, 1.35 along b and 1.24 along c, with a root mean square of 1.74. On their own k-mesh, these sums have 0.60 states per eV and atom at the Fermi level.", "The resistivity times λ is 22.8 × 10⁻¹⁶ Ω m² along a, 66.5 along c and 66.7 along b, with a harmonic mean of 40.6."]}, "run_times": {"this_property": ["r²SCAN+rVV10 single point with band energies, 7 runs (14 atoms, 180 k-points): from 15 s (bands at 54 k-points) to 57 s (bands at 795 k-points) on 16 vCPUs, summing to 3.3 min.", "BoltzTraP2, band interpolation and Boltzmann transport, 4 runs (14 atoms, 8 bands): from 3 s (54 irreducible k-points) to 5 s (795 irreducible k-points) on 4 vCPUs (Intel Xeon), summing to 15 s.", "Together these used 54 vCPU-minutes."]}}